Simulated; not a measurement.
{"formula": "InGa2Sb3", "space_group": "Cc", "property": "point defect", "of": {"defect": "Sb on In's site"}, "method": {"name": "HSE06 supercell at one k-point, with the atoms held where r²SCAN+rVV10 left them after a search in PBEsol, and corrected for its size", "program": "VASP 6.6.1, with our DFT code for the band gap and the permittivities, and pydefect 0.10.1 for the correction", "known_error": "This sort of defect wasn't checked systematically, but donors' levels deeper than 0.1 eV were 0.3 eV from measured ones on average, and anion vacancies' 0.5 eV."}, "notes": ["Only the nearest neighbours are listed, so longer bonds may be left out.", "The remaining notes are on the crystal's structure and ground state.", "The ground state's two gaps alone don't show whether spin–orbit coupling has inverted the bands.", "With spin–orbit coupling a gap in r²SCAN+rVV10 is usually too narrow, unless the bands are inverted, so it needn't be nearer the real one than the gap without."], "caution": "Some of these results are doubtful; see the notes after them.", "structure": {"cell": {"a": 7.64, "b": 13.249, "c": 7.629, "beta": 109.3}, "sites": [["In", "4a", 0, 0.0855, 0], ["Ga", "4a", 0.0002, 0.4168, -0.0002], ["Ga", "4a", 0.4995, 0.246, 0.9993], ["Sb", "4a", 0.3652, 0.4079, 0.1119], ["Sb", "4a", 0.3684, 0.2412, 0.6294], ["Sb", "4a", 0.3898, 0.0817, 0.1312]], "relaxed_in": "r²SCAN+rVV10", "starting_structure": "a calculated one from the Alexandria database"}, "values": {"host_band_gap_eV": 0.64, "stable_charges": [2, 1, 0], "further_charges_may_be_stable": true, "transition_levels": [{"charges": "+2/+1", "above_valence_band_eV": 0.38, "below_conduction_band_eV": 0.26}, {"charges": "+1/0", "above_valence_band_eV": null, "below_conduction_band_eV": null}]}, "ground_state": {"method": "r²SCAN+rVV10", "program": "our DFT code", "energy_above_hull_meV_per_atom": 7, "magnetic_order": "none"}, "notes_on_the_results": {"notes": ["Charges from +2 to −4 were calculated, in a supercell of 48 atoms whose images lie 11.7 Å apart. There, at one mean-value k-point, away from Γ, VASP relaxed 24 defect structures with PBEsol, and then, with r²SCAN+rVV10, the best at each charge that the defect held. A relaxation stops, often at its first step in the second functional, once it is predicted to gain under 4 meV more in the first or 8 meV in the second, and that gain is counted. One that runs out of steps may have up to 50 meV left. The size correction (after Kumagai and Oba) uses a static permittivity of 14.4 to 15.1 by axis, from our DFT code's perturbation theory with r²SCAN. That functional gives this crystal a direct gap of only 0.32 eV, so the permittivity is a rough one, from a coarse k-mesh that avoids the points of high symmetry.", "VASP then ran HSE06 on three of the defect's structures and on the perfect cell, with the atoms held. Those are the states that were stable in r²SCAN or might become so, and the hybrid hasn't tested any other charge. The valence-band top is the perfect cell's highest level, moved by r²SCAN's step from its k-point to the true top, and the gap of 0.6 eV is HSE06's by our DFT code. These values leave out spin–orbit coupling, which narrows the ground state's gap by 0.22 eV.", "As the Fermi level rises through the gap, the defect's charge goes from +2 to +1, then 0. (+2/+1) lies 0.38 eV above the valence-band top and 0.26 eV below the conduction-band bottom. (+1/0) isn't settled: at a charge of 0, a further electron may well be held like the one before it, but this method can't show by how much. It isn't known whether the defect can turn negative.", "Counting from the valence-band top, the study from r²SCAN+rVV10's energies, in the same gap, has (+2/+1) at 0.24 eV; (+1/0) not settled.", "At a charge of +2, it has 4 Sb at 2.84 to 2.88 Å, where In had 4 Sb at 2.81 Å. At a charge of +1, with one unpaired electron and 69% of the atoms' spin on four Sb, it has 4 Sb at 2.88 to 2.95 Å, where In had 4 Sb at 2.81 Å.", "These further numbers aren't settled. By HSE06's own states, at +2, +1 and 0, (+1/0) lies 0.14 eV inside the conduction band.", "The remaining notes are on the crystal's structure and ground state.", "In r²SCAN+rVV10, a gap as narrow as this crystal's is often half the real one, or less."]}, "run_times": {"this_property": ["Our DFT code, r²SCAN single point, 2 runs (12 atoms): 6 s (3×3×3 k-mesh) and 38 s (5×5×5 k-mesh) on 4 vCPUs.", "Our DFT code, r²SCAN single point with band energies, 4 runs (12 atoms, 4×4×4 k-mesh): from 13 s (bands at 4 k-points) to 68 s (bands at 94 k-points) on 4 vCPUs, summing to 1.9 min.", "Our DFT code, HSE06 single point with band energies (12 atoms, 36 k-points, bands at 1 k-point): 3.6 min on 16 vCPUs (Intel Xeon).", "Our DFT code, r²SCAN DFPT permittivity and Born charges with their ground state (12 atoms, 3×3×3 k-mesh): 8.5 min on 4 vCPUs (AMD EPYC 9R45).", "Our DFT code, r²SCAN DFPT Γ-point phonons with their ground state (12 atoms, 3×3×3 k-mesh): 3.0 min on one H100 GPU.", "pydefect, finite-size charge corrections, 28 runs: 2 to 3 s each on 4 vCPUs (AMD EPYC), summing to 64 s.", "Its runs, timed or not, include those on the perfect crystal, and the semilocal search for the defect's structures."]}}